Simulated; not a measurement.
{"formula": "Ba2MgPuO6", "space_group": "Fm-3m", "property": "magnetic ground state among collinear orders", "method": {"name": "r²SCAN+U (U = 1 eV on Pu)", "program": "dft", "known_error": "Our tests don't give its error for the magnetic order of a compound of Np or Pu, and it can choose the wrong order, or give one to a crystal that really has none."}, "notes": ["The moments are spins alone, and a site's is that within a sphere whose radius is about 0.4 of its atom's shortest bond.", "The values with spin–orbit coupling rest on a further run, with no atom moved and the spins started along c. All the others leave it out. A small change in an actinide's spin doesn't show that the coupling matters little.", "The moments on plutonium are the spins alone, without the orbital moment, which opposes the spin and is usually as large or larger. The real moments on plutonium, and their order, may be quite different, or they may vanish.", "With spin–orbit coupling a gap in r²SCAN+U is usually too narrow, so it needn't be nearer the real one than the gap without."], "caution": "Some of these results are doubtful; see the notes after them.", "values": {"magnetic_order": "antiferromagnetic", "kind_of_order_is_decided_in_this_method": true, "net_moment_μB_per_formula_unit": 0.0, "site_moments_μB": {"Pu": [2.1, -2.1], "O": [0.07, -0.07]}, "with_spin_orbit": {"sizes_of_spin_moments_μB": {"Pu": 1.92}}, "without_it_on_the_same_k_points": {"sizes_of_spin_moments_μB": {"Pu": 2.1}}, "list_of_orders": [{"order": "the ground state's order (spins opposed in 2/3 of the Pu–Pu pairs at 5.89 Å and 2/3 at 5.92 Å)", "energy_meV_per_magnetic_atom": -1.2}, {"order": "spins opposed in none of the Pu–Pu pairs at 5.89 Å and all at 5.92 Å", "energy_meV_per_magnetic_atom": -1.1}, {"order": "spins opposed in 2/3 of the Pu–Pu pairs at 5.89 Å and 1/3 at 5.92 Å", "energy_meV_per_magnetic_atom": -1.0}, {"order": "parallel spins", "energy_meV_per_magnetic_atom": 0}]}, "structure": {"cell": {"a": 8.347}, "sites": [["Ba", "8c", 0.25, 0.25, 0.25], ["Mg", "4a", 0, 0, 0], ["Pu", "4b", 0.5, 0.5, 0.5], ["O", "24e", 0.2527, 0, 0]], "relaxed_in": "r²SCAN+U (U = 1 eV on Pu)", "starting_structure": "a calculated one from the Alexandria database"}, "ground_state": {"method": "r²SCAN+U", "program": "dft", "energy_above_hull_meV_per_atom": 0}, "notes_on_the_results": {"notes": ["By their coarse meshes of k-points, the list's energies can be several meV off.", "Spins are opposed in 2/3 of the Pu–Pu pairs at 5.90 Å and in none at 8.35 Å. The spins form alternating (100) layers, 4.2 Å apart.", "This is the lowest state found from five collinear starts. The list's distances and energies, per Pu, are from rougher runs with fewer k-points, on the structure relaxed from parallel spins. With the full k-points, and relaxed only where that promised a gain, this state lies 1.4 meV per Pu below parallel spins. Relaxing this order promised next to no gain, so its structure is the one to which the parallel start relaxed. The list leaves out the state without moments, which lies at +374.", "An order of the f orbitals strains the crystal by up to 0.4%, which is averaged out in the structure that is given.", "The electrons with a U may settle in several states, and this is the lowest that a search found in this cell. The orbitals with a U have less symmetry than the starting structure, and the atoms were free to follow. A run that starts from free atoms' orbitals, with high parallel spins, ends instead in a metal. That lies 47 meV per atom above the lowest state that a search of the orbitals finds, with both on a starting guess that a learned potential had relaxed and DFT hadn't."]}}